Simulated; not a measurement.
{"fragment": "PH3", "formula": "PH3", "face": "NiSi(010)", "about": "Part of a network of reactions for the thermal atomic layer deposition of NiSi on itself. The slab was cut from the crystal at rev-vdW-DF2's lattice (a = 5.156, b = 3.364, c = 5.600 Å), and is 6.7 Å thick, with its lowest 40% of atoms held and Ni and Si outermost. In rev-vdW-DF2 its surface energy is 16% above that of the lowest face that was tried, (111), at chemical potentials midway between those of the film's equilibria with its two neighbouring solids. In rev-vdW-DF2's tests of this slab with Cl, CO and an adatom, a finer k-mesh than the energies' moved an energy of adsorption by up to 0.01 eV (0.9%), a wider cell (where the site was the same) by 0.05 eV (3.9%), and more held layers by 0.03 eV (2.3%), where the percentages are of those energies' mean size. Large adsorbates in the wide cell also shift the top atoms sideways, by up to 0.5 Å, which those tests don't cover. ", "method": "Plane-wave PAW DFT. rev-vdW-DF2 made the structures and vibrations, from starts that learned potentials proposed, and r²SCAN+rVV10, optB88-vdW and RPBE are single points on those structures. optB88-vdW is close kin to rev-vdW-DF2, so their agreement shows little, and RPBE has no dispersion, so it binds large fragments too weakly. A star marks what is adsorbed. Each fragment is alone in its cell on a clean face, where a film that grows is crowded and rough. Energies are electronic, with no zero-point energy unless they say so. The slab is Ni40Si40, with its lowest 32 atoms held, in a cell of 1.16 nm² by 22.5 Å, with a dipole correction. Its k-mesh is 2×2 shifted for structures and 3×3 shifted for energies, which are extrapolated from a Gaussian smearing of 0.2 eV. Each energy had a search for lower electronic states. rev-vdW-DF2's also tested for a magnet, and the other methods have spin only where it found one. Free molecules and solids were relaxed in rev-vdW-DF2 too, in cells and meshes of their own, and each method has one cutoff for them and the slab. Atoms count as bonded within 1.22 times the sum of their covalent radii plus 0.1 Å, and hollows of different stacking aren't told apart. Wavenumbers are with the slab held still, so by the reduced mass the stretch of a bond to one of its atoms is too low, by up to about half where that atom is much the lighter.", "search": "The learned potential PET-MAD relaxed 32 starts, which were made by docking it at random sites. It then tried 16 changes to the lowest. Another learned potential relaxed 96 more starts. DFT relaxed 3 of the proposed structures.", "known_errors": ["Against 9 binding energies of H, O and small molecules on Ru, Rh and Ir, derived from measurements, the mean absolute error was 0.33 eV (29% of the mean size) in rev-vdW-DF2, 0.49 (43%) in r²SCAN+rVV10, 0.33 (29%) in optB88-vdW and 0.29 (25%) in RPBE. In rev-vdW-DF2, all of them were too strong. RPBE's error is mostly that of NH₃ and two alkanes, which it binds too weakly or not at all. In rev-vdW-DF2, 7 differences between them of over 0.2 eV (0.61 on average) were 25% off, and 100% had the right sign. So rev-vdW-DF2 missed our pass mark (0.2 eV and 25%, with differences under 50% off and 85% right in sign). Trends between faces are barely tested. No measured case had a halogen, a precursor or a large ligand, or was on Mo or a compound.", "A random 75 early fragments were searched again, about three times as hard and from another seed. In rev-vdW-DF2 that found a state over 0.1 eV lower (3% of a mean formation energy) in 6 of them, by at most 0.8 eV. The larger ones among them had had about 50 to 65 starts on PET-MAD, where later ones have 112."], "first_starts_that_became_something_else_on_PET-MAD": {"PH2* + H*": 4}, "adsorption_energy_eV": {"reaction": "PH3(g) → PH3*", "rev-vdW-DF2": -1.03, "r²SCAN+rVV10": -1.16, "optB88-vdW": -1.01, "RPBE": -0.51, "range": "0.65 eV, 70% of their mean size (0.15 eV without RPBE)", "signs": "agree"}, "desorption": {"about": "Whole, by detailed balance with an ideal gas, assuming that every collision sticks with no barrier, on 15 sites a nm². It may react sooner. The adsorbate's atoms vibrate harmonically on a rigid slab, with imaginary modes and those under 50 cm⁻¹ raised to that, which understates the entropy of what is loosely bound.", "°C": [200, 300, 400], "rev-vdW-DF2_zero_point_change_on_adsorbing_eV": 0.09, "free_energy_of_adsorption_at_10_Pa_eV": {"rev-vdW-DF2": [0.15, 0.38, 0.6], "r²SCAN+rVV10": [0.02, 0.25, 0.47], "optB88-vdW": [0.17, 0.4, 0.62], "RPBE": [0.67, 0.89, 1.12]}, "log10_rate_constant_per_s": {"rev-vdW-DF2": [5.8, 7.4, 8.6], "r²SCAN+rVV10": [4.3, 6.3, 7.6], "optB88-vdW": [6.0, 7.6, 8.7], "RPBE": [11.2, 12.0, 12.4], "range": [6.9, 5.7, 4.8], "range_without_RPBE": [1.7, 1.3, 1.1]}}, "in_rev-vdW-DF2": {"bonded": "P to 1 Ni", "bonds_to_the_slab_Å": {"P1–Ni(s)": [2.21]}, "own_bonds_Å": {"P1–H2": 1.43, "P1–H3": 1.43, "P1–H4": 1.42}, "bader_charge_e": 0.11, "bader_charges_e": {"P1": 1.47, "H2": -0.45, "H3": -0.45, "H4": -0.45}, "work_function_eV": {"clean": 5.01, "with_it": 4.51}, "d_band_centre_of_the_bonded_atoms_when_clean_eV": -1.77, "largest_move_of_a_slab_atom_Å": 0.25, "wavenumbers_cm-1": "68 86 129 246 446 488 975 1060 1075 2302 2309 2335", "poses_and_their_eV_above_it_on_the_structures_mesh": [["P to 1 Ni", 0.0], ["P to 1 Si", 0.29]], "structure_Å": "P1 0.00 0.00 2.23; H2 -0.22 -1.03 3.20; H3 -1.18 0.76 2.50; H4 0.91 0.78 3.00; Ni(s) 0.51 -0.51 0.15"}, "run_times": ["a search for a fragment's poses with the learned potential PET-MAD (84 atoms): 121 s on 16 vCPUs (AMD EPYC).", "relaxations with a learned potential, and not DFT (84 atoms): 11 s on one shared H100.", "rev-vdW-DF2 relaxation of a slab, 4 runs (80 to 84 atoms): 40 to 118 s each on 16 vCPUs (AMD EPYC, Intel Xeon).", "rev-vdW-DF2 single point on a slab, with a search for lower electronic states, 3 runs (80 to 84 atoms): 25 to 538 s each on 16 vCPUs (AMD EPYC, Intel Xeon).", "r²SCAN+rVV10 single point on a slab, with a search for lower electronic states, 2 runs (80 to 84 atoms): 243 to 391 s each on 16 vCPUs (Intel Xeon).", "optB88-vdW single point on a slab, with a search for lower electronic states, 2 runs (80 to 84 atoms): 48 to 54 s each on 16 vCPUs (Intel Xeon).", "RPBE single point on a slab, with a search for lower electronic states, 2 runs (80 to 84 atoms): 28 to 57 s each on 16 vCPUs (AMD EPYC, Intel Xeon).", "rev-vdW-DF2 force constants of an adsorbate by finite differences in the DFT code (84 atoms): 928 s on 16 vCPUs (Intel Xeon)."]}